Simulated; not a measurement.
{"formula": "Cu3AsS", "space_group": "P2_1/m", "property": "plasma frequency and Fermi velocity", "method": {"name": "r²SCAN", "program": "The DFT code and BoltzTraP2 26.3.1", "known_error": "In our tests on 28 metals, its plasma frequencies missed the measured ones by 13% in the median and were mostly too high, most of all in the magnets Fe and FeSn, at 1.7 and 2.6 times the measured."}, "notes": ["BoltzTraP2 interpolated the bands from 900 irreducible k-points. The sums over the Fermi surface are at 300 K, without spin–orbit coupling. The plasma frequency is Drude's, unscreened. All electrons are taken to have one mean free path λ, which isn't calculated. Correlations that make electrons heavier are left out."], "values": {"plasma_frequency_eV": 4.0, "rms_fermi_velocity_1e5_m_per_s": 4.82, "resistivity_times_mean_free_path_1e-16_ohm_m2": 15.8, "lowest_plasma_frequency_eV": 2.52, "highest_plasma_frequency_eV": 5.59, "resistivity_times_mean_free_path_along_best_axis_1e-16_ohm_m2": 8.65, "resistivity_times_mean_free_path_along_worst_axis_1e-16_ohm_m2": 35.6}, "structure": {"cell": {"a": 5.595, "b": 3.917, "c": 7.618, "beta": 92.28}, "sites": [["Cu", "2e", 0.0005, 0.25, 0.365], ["Cu", "2e", 0.4976, 0.25, 0.3702], ["Cu", "2e", 0.9706, 0.25, 0.8751], ["As", "2e", 0.2556, 0.25, 0.6328], ["S", "2e", 0.2415, 0.25, 0.1278]], "relaxed_in": "r²SCAN", "starting_structure": "a calculated one from the Alexandria database"}, "ground_state": {"method": "r²SCAN", "program": "dft", "energy_above_hull_meV_per_atom": 56, "magnetic_order": "none"}, "notes_on_the_results": {"notes": ["The plasma frequency is 5.59 eV along b, 3.22 along c and 2.52 along a, with a root mean square of 4.00. On their own k-mesh, these sums have 0.44 states per eV and atom at the Fermi level.", "The resistivity times λ is 8.65 × 10⁻¹⁶ Ω m² along b, 21.7 along c and 35.6 normal to the bc plane, with a harmonic mean of 15.8."]}, "run_times": {"this_property": ["r²SCAN single point with band energies, 5 runs (10 atoms, 280 k-points): from 9 s (bands at 126 k-points) to 20 s (bands at 320 k-points) on 16 vCPUs (AMD EPYC), summing to 73 s.", "BoltzTraP2, band interpolation and Boltzmann transport, 3 runs (10 atoms, 7 bands): from 4 s (126 irreducible k-points) to 7 s (900 irreducible k-points) on 4 vCPUs (Intel Xeon), summing to 15 s.", "Together these used 20 vCPU-minutes."]}}